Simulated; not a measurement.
{"formula": "BaMg2F7", "space_group": "Cmmm", "property": "phonon spectrum", "method": {"name": "harmonic phonons by finite displacements in r²SCAN", "program": "Our DFT code for the forces and phonopy 4.13 for the interpolation, with our own scripts for the force constants and sums", "known_error": "In our tests of r²SCAN, 11 of 136 crystals with a measured structure had an imaginary mode, and in 7 crystals whose lowest mode was at 20i to 73i cm⁻¹, VASP's lay within 9 cm⁻¹ of it."}, "notes": ["The force constants are from frozen waves at 8 distinct wavevectors, on a superlattice that is at least 7 Å across.", "Its magnetic state has less symmetry than its space group, as has any distortion that comes with it, which can split modes, and where it makes two kinds of one named point, the softer is listed.", "The LO–TO splitting is from Born charges and ε∞ found by perturbation theory in our DFT code with PBEsol, on the crystal as relaxed in PBEsol, so the longitudinal modes and the highest frequency are less sure than the rest.", "The optical frequencies at Γ are without the shift of the longitudinal modes.", "The zone's boundary is listed only where a wave doubles the cell.", "The dispersion's lines are in the reciprocal axes of the conventional cell, and run from Γ up to the wave that doubles the primitive cell. A point with * is interpolated, which is least sure for the lowest branches, and can make a real mode imaginary. At ζ = 0 the longitudinal modes have their shift for that direction. On a superlattice under 10 Å across, a low mode with * can be off by half or more, as one was in our test of HfVGe. The moments make some equivalent directions unlike. Each line is only one of those, and its indices don't say which.", "A negative frequency is an imaginary one.", "Wavevectors q are in the reciprocal axes of the conventional cell. After ≡ comes the shortest equivalent one.", "The remaining notes are on the crystal's structure and ground state.", "Where the moments lie on non-metals, the gap in r²SCAN can be far narrower than a hybrid functional's.", "r²SCAN can choose the wrong magnetic order, or give one to a crystal that really has none."], "caution": "Some of these results are doubtful; see the notes after them.", "structure": {"cell": {"a": 6.335, "b": 10.525, "c": 3.897}, "sites": [["Ba", "2a", 0, 0, 0], ["Mg", "4j", 0, 0.2946, 0.5], ["F", "2c", 0.5, 0, 0.5], ["F", "4i", 0, 0.2791, 0], ["F", "8q", 0.2023, 0.1337, 0.5]], "relaxed_in": "r²SCAN", "starting_structure": "a calculated one from the Alexandria database"}, "values": {"has_imaginary_modes": true, "most_imaginary_frequency_cm-1": -207, "most_imaginary_at": "q = (1, 0, 0) ≡ (0, 1, 0)", "highest_frequency_cm-1": 591, "optical_frequencies_at_gamma_cm-1": [-192, 55, 84, 93, 141, 143, 144, 182, 186, 203, 207, 210, 213, 213, 229, 249, 273, 280, 287, 348, 357, 358, 375, 401, 407, 523, 525], "highest_longitudinal_frequency_at_gamma_cm-1": 591, "frequencies_at_zone_boundary_cm-1": {"q = (1, 0, 0) ≡ (0, 1, 0)": [-207, 60, 71, 74, 96, 107, 141, 142, 158, 167, 184, 190, 191, 196, 205, 214, 222, 250, 259, 260, 282, 340, 358, 368, 372, 375, 395, 435, 523, 525], "q = (0, 0, 1/2)": [-196, 44, 49, 50, 74, 120, 121, 127, 157, 168, 177, 190, 202, 217, 227, 254, 258, 270, 271, 288, 325, 340, 358, 368, 370, 373, 396, 451, 472, 487], "q = (1, 0, 1/2) ≡ (0, 1, 1/2)": [-194, -19, 53, 84, 128, 131, 134, 152, 171, 171, 178, 180, 208, 220, 233, 237, 245, 284, 298, 306, 329, 336, 360, 360, 375, 394, 399, 435, 467, 467], "q = (1/2, 1/2, 0)": [5, 70, 71, 74, 83, 127, 140, 142, 142, 160, 174, 197, 201, 203, 210, 218, 237, 256, 262, 263, 284, 285, 304, 309, 369, 378, 415, 452, 523, 524], "q = (1/2, 1/2, 1/2)": [35, 54, 82, 107, 129, 130, 134, 145, 152, 152, 175, 202, 210, 239, 239, 244, 260, 265, 269, 286, 287, 301, 340, 345, 399, 407, 420, 420, 474, 476]}, "dispersion_cm-1": {"(ζ, 0, 0)": {"ζ = 0": [-192, 0, 0, 0, 71, 84, 119, 143, 144, 160, 182, 186, 203, 210, 211, 213, 224, 229, 249, 273, 280, 287, 348, 357, 375, 400, 407, 442, 523, 525], "ζ = 1/2*": [-54, 64, 65, 85, 90, 132, 132, 135, 148, 164, 173, 183, 201, 209, 210, 226, 240, 254, 260, 260, 278, 292, 298, 321, 366, 381, 409, 457, 524, 524], "ζ = 1": [-207, 60, 71, 74, 96, 107, 141, 142, 158, 167, 184, 190, 191, 196, 205, 214, 222, 250, 259, 260, 282, 340, 358, 368, 372, 375, 395, 435, 523, 525]}, "(0, ζ, 0)": {"ζ = 0": [-192, 0, 0, 0, 65, 84, 93, 143, 144, 182, 186, 203, 204, 210, 210, 213, 215, 232, 249, 275, 280, 347, 348, 357, 375, 380, 407, 442, 523, 525], "ζ = 1/2*": [-198, 47, 51, 63, 82, 101, 127, 133, 146, 176, 184, 195, 197, 204, 208, 213, 218, 243, 250, 262, 281, 345, 357, 362, 371, 385, 396, 439, 523, 525], "ζ = 1": [-207, 60, 71, 74, 96, 107, 141, 142, 158, 167, 184, 190, 191, 196, 205, 214, 222, 250, 259, 260, 282, 340, 358, 368, 372, 375, 395, 435, 523, 525]}, "(0, 0, ζ)": {"ζ = 0": [-192, 0, 0, 0, 55, 91, 93, 141, 143, 161, 182, 186, 203, 207, 212, 213, 213, 229, 249, 273, 287, 330, 348, 357, 358, 375, 401, 407, 523, 591], "ζ = 1/4*": [-194, 40, 48, 66, 80, 101, 112, 118, 144, 167, 192, 193, 204, 215, 221, 240, 245, 258, 262, 272, 297, 339, 340, 358, 363, 373, 394, 397, 508, 560], "ζ = 1/2": [-196, 44, 49, 50, 74, 120, 121, 127, 157, 168, 177, 190, 202, 217, 227, 254, 258, 270, 271, 288, 325, 340, 358, 368, 370, 373, 396, 451, 472, 487]}}, "density_of_states": {"bin_width_cm-1": 40, "percent_of_modes": [1, 8, 6, 12, 11, 13, 12, 6, 8, 8, 4, 1, 3, 3, 0], "percent_imaginary": 2.9}, "mean_frequency_cm-1": null, "zero_point_energy_meV_per_atom": null, "vibrational_entropy_J_per_K_mol_atoms": null, "isochoric_heat_capacity_J_per_K_mol_atoms": null}, "ground_state": {"method": "r²SCAN", "program": "our DFT code", "energy_above_hull_meV_per_atom": 97, "magnetic_order": "antiferromagnetic"}, "notes_on_the_results": {"notes": ["There are imaginary modes at 4 of the 8 wavevectors that were calculated. The lowest calculated mode is 207i cm⁻¹ at the zone-boundary point q = (1, 0, 0) ≡ (0, 1, 0). It has 91% of its kinetic energy on F. F moves furthest. So the crystal would distort at 0 K, unless zero-point motion prevents it. Heat can make such a structure stable, which harmonic phonons can't show.", "The sums over the modes don't count as values, since they need every mode to be real. With every imaginary mode, which is 2.9% of all, taken as a real one of the same size, the sums over the zone give a mean frequency of 244 cm⁻¹, a zero-point energy of 45.3 meV per atom, and at 298 K an entropy of 26.7 and a heat capacity of 21.8 J/(K·mol of atoms). The lowest gap in the spectrum runs from 457 to 464 cm⁻¹.", "The forces are those of its calculated antiferromagnetic order at 0 K."]}, "run_times": {"this_property": ["Our DFT code, r²SCAN single point, 98 runs (spin-polarised): from 10 s (20 atoms, 192 k-points) to 2.2 min (40 atoms, 96 k-points) on 16 vCPUs, summing to 89 min.", "Our DFT code, PBEsol single point (20 atoms, 36 k-points, spin-polarised): 9 s on 4 vCPUs (Intel Xeon).", "Our DFT code, PBEsol single point (20 atoms, 150 k-points, spin-polarised): 7 s on 16 vCPUs (Intel Xeon).", "Our DFT code, PBEsol relaxation (20 atoms, 75 k-points, spin-polarised, 11 steps): 14 s on 16 vCPUs (Intel Xeon).", "Our DFT code, PBEsol single point with band energies, 3 runs (20 atoms, 150 k-points, spin-polarised): from 15 s (bands at 11 k-points) to 17 s (bands at 163 k-points) on 16 vCPUs, summing to 48 s.", "Our DFT code, PBEsol DFPT permittivity and Born charges with their ground state (20 atoms, 150 k-points, further k-points of its own for the field's response, spin-polarised): 60 s on 16 vCPUs (Intel Xeon).", "phonopy, phonon spectrum and thermal properties from given force constants (10 atoms): 4 s on 4 vCPUs (Intel Xeon).", "phonopy, phonon density of states from given force constants (10 atoms): 3 s on 4 vCPUs (Intel Xeon).", "phonopy, phonon dispersion from given force constants (10 atoms): 4 s on 4 vCPUs (Intel Xeon).", "Together these used 24 vCPU-hours."]}}